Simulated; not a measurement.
{"formula": "TiTa2Rh", "space_group": "P4mm", "property": "Bader charges", "method": {"name": "r²SCAN, with Bader's analysis of the density", "program": "our DFT code", "known_error": "In our tests on over 100 crystals, our DFT code's and VASP's mean charges of an element differed by 0.01 e in the median, and by about 0.3 e at most, in perchlorates, where our DFT code's match a calculation with all the electrons."}, "notes": ["Sites are numbered by element in the order of the structure's list, and are given only where an element's atoms differ by 0.05 e or more.", "A Bader charge is not an oxidation state: in a salt it's usually smaller, and in an alloy it also counts how the atoms share the space.", "Our own script averages the atoms' charges, and gives any maximum of the density on a bond between two like atoms of a non-metal or metalloid to those atoms.", "Electrons between the atoms, as in an electride, count as an atom's unless the density has a maximum there.", "The values leave out spin–orbit coupling."], "structure": {"cell": {"a": 3.176, "c": 6.519}, "sites": [["Ti", "1a", 0, 0, 0], ["Ta", "1a", 0, 0, 0.4847], ["Ta", "1b", 0.5, 0.5, 0.7478], ["Rh", "1b", 0.5, 0.5, 0.2427]], "relaxed_in": "r²SCAN", "starting_structure": "a calculated one from the Alexandria database"}, "values": {"mean_charges_e": {"Ti": 1.14, "Ta": 0.13, "Rh": -1.4}, "charges_of_unlike_sites_e": {"Ta1": 0.56, "Ta2": -0.31}, "mean_basin_volumes_Å3": {"Ti": 10.7, "Ta": 17.5, "Rh": 20.1}}, "ground_state": {"method": "r²SCAN", "program": "our DFT code", "energy_above_hull_meV_per_atom": 55, "magnetic_order": "none"}, "run_times": {"this_property": ["Our DFT code, r²SCAN single point with Bader charges (4 atoms, 3,150 k-points): 27 s on 4 vCPUs (AMD EPYC)."]}}